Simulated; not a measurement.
{"formula": "Ca3NpN4", "space_group": "I4/mmm", "property": "altermagnetism and spin splitting", "method": {"name": "r²SCAN", "program": "dft", "known_error": "Its classing of a given order agreed with a second analysis for all 137 antiferromagnets in our tests, so it is as sure as the calculated order and structure."}, "notes": ["The values leave out spin–orbit coupling.", "The remaining notes are on the crystal's structure and ground state.", "A partly filled 5f shell has several states in r²SCAN, and a calculation can end in one that is up to 0.1 eV per atom above the lowest, with another gap and another ranking of the magnetic orders. An order of the 5f electrons can distort a crystal far more here than it really does: in our tests it strained a cubic one by 3.5%.", "The moments on neptunium are the spins alone, without the orbital moment, which opposes the spin and is usually as large or larger. The real moments on neptunium, and their order, may be quite different, or they may vanish.", "r²SCAN puts the filled 5f levels of neptunium too high and the empty ones too low, so the real gap may be much wider than r²SCAN's.", "With spin–orbit coupling a gap in r²SCAN is usually too narrow, so it needn't be nearer the real one than the gap without.", "r²SCAN can choose the wrong magnetic order, or give one to a crystal that really has none."], "values": {"is_altermagnet": false, "largest_spin_moment_within_a_sphere_μB": 1.04}, "structure": {"cell": {"a": 4.859, "c": 9.856}, "sites": [["Ca", "2a", 0, 0, 0], ["Ca", "4d", 0, 0.5, 0.25], ["Np", "2b", 0, 0, 0.5], ["N", "4c", 0, 0.5, 0], ["N", "4e", 0, 0, 0.3]], "relaxed_in": "r²SCAN", "starting_structure": "a calculated one, made by putting other elements into a structure from the Materials Project or the Crystallography Open Database and relaxing it with the learned potential PET-OMat"}, "ground_state": {"method": "r²SCAN", "program": "dft", "energy_above_hull_meV_per_atom": 0, "magnetic_order": "antiferromagnetic"}, "notes_on_the_results": {"notes": ["In the calculated order, spins are opposed in all of the Np–Np pairs at 4.86 Å and in half at 6.01 Å. The real crystal's pattern can be another.", "It isn't an altermagnet, since a translation takes one spin's atoms to the other's, which makes the two spins' bands the same at every k-point. None of the orders that were searched is one.", "The remaining notes are on the crystal's structure and ground state.", "The crystal's relaxation began in space group Fmm2 with 8 atoms in the primitive cell, and ended within 0.03 Å of the higher symmetry of space group I4/mmm."]}}